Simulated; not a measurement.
{"formula": "Sc2SnAs", "space_group": "Cmcm", "property": "electric field gradients and quadrupole couplings", "method": {"name": "r²SCAN", "program": "dft", "known_error": "In our tests on 74 crystals, 83 quadrupole couplings of various elements lay typically 10% from the measured ones, and within 25% four times in five, though small ones can be far off."}, "notes": ["The gradients are for atoms at rest. Vzz is the tensor's principal value of largest size. A coupling is the size of eQVzz/h, for the isotope's tabulated quadrupole moment Q (Stone, IAEA, INDC(NDS)-0833, 2021). A site's number counts its element's sites in the structure's order.", "Spin–orbit coupling is left out, which can move the gradients at and beside Sn. In our tests it moved some heavy elements' by next to nothing, and Bi's in Bi₂Se₃ by over half."], "caution": "Some of these results are doubtful; see the notes after them.", "values": {"sites": {"Sc1": {"Vzz_1e21_V_per_m2": -0.45, "asymmetry": 0.05, "isotope": "45Sc", "quadrupole_coupling_size_MHz": 2.38, "highest_NQR_line_MHz": 0.511}, "Sc2": {"Vzz_1e21_V_per_m2": -1.12, "asymmetry": 0.08, "isotope": "45Sc", "quadrupole_coupling_size_MHz": 5.97, "highest_NQR_line_MHz": 1.28}, "Sn": {"Vzz_1e21_V_per_m2": -14.7, "asymmetry": 0.97}, "As": {"Vzz_1e21_V_per_m2": -7.16, "asymmetry": 0.0, "Vzz_axis": "along b (towards a neighbouring Sc)", "isotope": "75As", "quadrupole_coupling_size_MHz": 53.8, "highest_NQR_line_MHz": 26.9}}}, "structure": {"cell": {"a": 4.074, "b": 21.795, "c": 4.018}, "sites": [["Sc", "4c", 0, 0.0673, 0.25], ["Sc", "4c", 0, 0.3099, 0.25], ["Sn", "4c", 0, 0.45, 0.25], ["As", "4c", 0, 0.1882, 0.25]], "relaxed_in": "r²SCAN", "starting_structure": "a guess, made by putting other elements into a known structure and scaling its cell"}, "ground_state": {"method": "r²SCAN", "program": "dft", "energy_above_hull_meV_per_atom": 51, "magnetic_order": "none"}, "notes_on_the_results": {"notes": ["By Löwdin's projections, As's p orbital along the axis of Vzz holds 1.40 electrons, and the two across it 1.38 each on average. These counts move charge from anions to cations, so they compare only between sites with like neighbours, and to about 0.03 electron. In our tests an imbalance of under 0.2 electron followed the gradient poorly.", "At Sc1, Sc2 and Sn, a coarser mesh of k-points may change the gradient by up to a quarter, or by 0.04 × 10²¹ V/m² where it is small.", "Where the asymmetry is near 1, Vzz's sign and axis say little."]}, "run_times": {"this_property": ["r²SCAN single point with electric field gradients, 2 runs (8 atoms): 13 s (1,056 k-points) and 20 s (2,340 k-points) on 16 vCPUs (AMD EPYC).", "r²SCAN single point (8 atoms, 528 k-points): 30 s on 4 vCPUs (AMD EPYC).", "Together these used 11 vCPU-minutes."]}}